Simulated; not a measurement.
{"formula": "KCd4V3O12", "space_group": "Cc", "property": "refractive index and optical absorption", "method": {"name": "r²SCAN by independent particles, moved to HSE06's gap, without excitons, local fields, phonons or spin–orbit coupling", "program": "dft", "known_error": "In our tests on 54 crystals with direct gaps over 1.2 eV, it missed the refractive index measured below the gap by 3% on average, while Abbe numbers were about a quarter too high, and absorption near the edge was often only half the measured."}, "notes": ["The onsets share the error of HSE06's gap. In our tests on 25 oxides of early transition metals to which it gave 2 to 4 eV, HSE06 missed the measured gap, mostly an edge of absorption, by 0.4 eV on average, and was usually too wide.", "The remaining notes are on the crystal's structure and ground state.", "In a chromate or an alkali metal's vanadate, the gap in r²SCAN can be too wide, as four were by 15 to 23% in our tests."], "values": {"refractive_index_at_long_wavelengths": 2.02, "electronic_permittivity": 4.07, "refractive_index_at_589_nm": 2.08, "refractive_index_at_589_nm_by_polarisation": {"nearly perpendicular to the bc plane": 2.03, "at 9° from c": 2.09, "along b": 2.11}, "birefringence_at_long_wavelengths": 0.069, "birefringence_at_589_nm": 0.078, "abbe_number": 24, "onset_of_direct_absorption_at_1_per_μm_eV": 4.26, "onset_above_band_gap_eV": 0.3, "onset_of_direct_absorption_at_10_per_μm_eV": 4.63, "direct_absorption_at_589_nm_per_μm": 0, "efficiency_of_an_ideal_solar_cell_0.5_μm_thick_by_direct_absorption_percent": 0.0}, "structure": {"cell": {"a": 12.958, "b": 13.515, "c": 7.068, "beta": 115.24}, "sites": [["K", "4a", 0.0006, 0.0335, -0.0001], ["Cd", "4a", 0.0035, 0.2655, 0.5068], ["Cd", "4a", 0.2229, 0.1611, 0.3956], ["Cd", "4a", 0.2795, 0.342, 0.0991], ["Cd", "4a", 0.4809, 0.006, 0.7883], ["V", "4a", 0.0011, 0.2972, 1.0001], ["V", "4a", 0.2378, 0.1085, 0.8866], ["V", "4a", 0.2672, 0.3881, 0.611], ["O", "4a", 0.0463, 0.2252, 0.2184], ["O", "4a", 0.0963, 0.3793, 0.9769], ["O", "4a", 0.1209, 0.3987, 0.5377], ["O", "4a", 0.1632, 0.1665, 0.6511], ["O", "4a", 0.1739, 0.0011, 0.3751], ["O", "4a", 0.2212, 0.1769, 0.0721], ["O", "4a", 0.2888, 0.321, 0.4272], ["O", "4a", 0.3297, 0.4992, 0.6266], ["O", "4a", 0.3411, 0.3285, 0.8475], ["O", "4a", 0.3862, 0.0908, 0.959], ["O", "4a", 0.4054, 0.1177, 0.5201], ["O", "4a", 0.4571, 0.2748, 0.2806]], "relaxed_in": "r²SCAN", "starting_structure": "a calculated one from the Materials Project"}, "ground_state": {"method": "r²SCAN", "program": "dft", "energy_above_hull_meV_per_atom": 0, "magnetic_order": "none"}, "notes_on_the_results": {"notes": ["Every transition is moved up by 1.08 eV, which makes the least direct gap 4.09 eV, as in HSE06. The band gap in HSE06 is 3.97 eV, and without phonons nothing is absorbed between the two.", "The transition across r²SCAN's least direct gap, at Γ, is weak: its Kane energy 2|p|²/m is 0.03 eV, as a mean over polarisations. The first transition at that point whose mean Kane energy is 1 eV or more lies 1.14 eV higher.", "Some polarisation reaches 1 per μm at 4.20 eV, and at 4.33 eV all of them do, a spread of 0.13 eV. The first polarisation lies along b and the last at 25° from a, 90° apart.", "Up to 11 eV, the mean ε₂, smoothed by 0.1 eV, has peaks of 4.3 at 5.6 eV and 6.1 at 8.0 eV."]}, "run_times": {"this_property": ["HSE06 single point with band energies (40 atoms, 18 k-points, bands at 5 k-points): 63 s on 32 vCPUs (AMD EPYC).", "r²SCAN single point with independent-particle optics (40 atoms, 36 k-points, 350 bands, k·p interpolation between the k-points): 2.1 min on 16 vCPUs (AMD EPYC).", "r²SCAN single point with independent-particle optics (40 atoms, 36 k-points, 1 k-point for the optics, 93 empty bands): 75 s on 16 vCPUs (AMD EPYC).", "Together these used 88 vCPU-minutes."]}}